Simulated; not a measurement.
{"formula": "NdMgNi4H7", "space_group": "F-43m", "property": "Bader charges", "method": {"name": "r²SCAN, with Bader's analysis of the density", "program": "our DFT code", "known_error": "In our tests on ten compounds of lanthanides with 4f in the core, our DFT code's charge on the lanthanide was 0.03 to 0.08 e higher than VASP's, and no other element's differed by more."}, "notes": ["Sites are numbered by element in the order of the structure's list, and are given only where an element's atoms differ by 0.05 e or more.", "A Bader charge is not an oxidation state: in a salt it's usually smaller, and in an alloy it also counts how the atoms share the space.", "Our own script averages the atoms' charges, and gives any maximum of the density on a bond between two like atoms of a non-metal or metalloid to those atoms.", "Electrons between the atoms, as in an electride, count as an atom's unless the density has a maximum there.", "The remaining notes are on the crystal's structure and ground state.", "Nd is calculated as trivalent, with its 4f electrons held in the core, so their moment and levels are left out. Its PAW file is pslibrary's, regenerated with an added f projector that was set by agreement with VASP."], "caution": "The crystal's structure or ground state is in some doubt; see the notes after the results.", "values": {"mean_charges_e": {"Nd": 1.68, "Mg": 1.68, "Ni": 0.06, "H": -0.52}, "charges_of_unlike_sites_e": {"H1": -0.33, "H2": -0.55}, "mean_basin_volumes_Å3": {"Nd": 18.5, "Mg": 5.5, "Ni": 12.4, "H": 5.4}}, "structure": {"cell": {"a": 7.633}, "sites": [["Nd", "4a", 0, 0, 0], ["Mg", "4c", 0.25, 0.25, 0.25], ["Ni", "16e", 0.6227, 0.6227, 0.6227], ["H", "4b", 0.5, 0.5, 0.5], ["H", "24g", 0.5106, 0.25, 0.25]], "relaxed_in": "r²SCAN", "starting_structure": "a calculated one from the Materials Project"}, "ground_state": {"method": "r²SCAN", "program": "our DFT code", "energy_above_hull_meV_per_atom": 100, "magnetic_order_without_4f_moments": "antiferromagnetic", "kind_of_order_is_decided_in_this_method": false}, "notes_on_the_results": {"notes": ["The remaining notes are on the crystal's structure and ground state.", "The magnetic order is undecided, since the lowest states are too close to rank with confidence. DFT often gives a metal weak moments, outside its 4f shells, that the real one lacks, so this one's may not be real.", "In its magnetic order, a distortion strains the crystal by up to 0.3% and shifts atoms by up to 0.03 Å, which is averaged out in the structure that is given."]}, "run_times": {"this_property": ["Our DFT code, r²SCAN single point with Bader charges (26 atoms, 512 k-points, spin-polarised): 59 s on 16 vCPUs (AMD EPYC)."]}}